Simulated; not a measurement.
{"property": "core-level binding energies and their shifts (XPS)", "surface": "bare Ru(0001)", "species": "EtI (iodoethane), adsorbed whole. Its I is bonded to 3 Ru of the surface, in a hollow with an atom of the next layer beneath it.", "structure_from": "r²SCAN+rVV10 in our DFT code relaxed it, after a search with a learned potential. It's the lowest structure found in which the adsorbate stays whole, but the search also met a lower product of a reaction. In that functional it lies at -1.62 eV from the clean slab and the free adsorbate.", "series": ["Core levels after adsorption of ethyl compounds, EtX, on bare Ru(0001), changing the head group X", "Core levels after adsorption of EtI on the close-packed faces of bare metals, changing the metal", "Core levels after adsorption of EtI on the metals, nitrides and oxides that meet in selective deposition, changing the surface", "Core levels after adsorption of EtI on Ru(0001), changing how the surface is ended"], "slab": "The slab was cut from the bulk crystal, with 4 atomic layers. The lowest 2 are held at the bulk's places. Here its cell has 64 Ru, 2 C, I and 5 H in all, on 1.01 nm², which makes 0.99 of the added species per nm².", "definition": "A binding energy is the energy that takes one electron out of that atom's core shell, with the other electrons relaxed and the nuclei held, as in the main line of an X-ray photoelectron spectrum (XPS). It counts from the Fermi level. For a shift from a gas, the clean face's work function is added. A shift is this line less the other, so that a positive one is a higher binding energy. Its initial-state part is the change in the depth of the shell's Kohn–Sham level without a hole, and its final-state part is the rest, which is negative where the hole is better screened. Satellites, multiplets and vibrations are left out.", "method": "Plane-wave PAW DFT in VASP 6.6.1, in r²SCAN, RPBE and PBEsol, all on that one structure, with a cutoff of 450 eV, real-space projectors, Gaussian smearing of 0.15 eV, a shifted 3×3 mesh, and the Coulomb kernel cut off across the vacuum. The PAW files are Ru, C, I and H. Each energy is the difference of two self-consistent total energies, with and without the hole (ΔSCF). The hole is spherical and has no spin, and the rest of the core is frozen. The runs have no spin. The electron goes to the Fermi level. Our own classical correction, for a charge and its mirror image with the calculated dipole, takes out the repulsion of the hole's periodic images. Charges are Bader's, from critic2, and count the hole's own. They're only a rough guide to a shift, since a hole makes its atom's basin swell, and the border between two atoms of one element moves easily. So a species' gain of Bader electrons overstates what the hole draws from the slab, most of all where its atom is bonded to the surface. A bond here is a distance within about 0.4 Å of the sum of two covalent radii.", "scale": "The calculation gives only differences, so each functional is made to match one measured line of each element, which no shift depends on: I 3d5/2 at 627.56 eV in HI gas (as given by Beach, 1985); C 1s at 290.84 eV in CH4 gas (as given by Wang and Chong, 2025); Ru 3d5/2 at 280 eV from the Fermi level in ruthenium (as given by the X-Ray Data Booklet).", "known_errors": "Our lab check was on faces of metals, clean and with atoms or small molecules. r²SCAN missed 19 measured shifts of the substrate's own top atoms by 0.07 eV on average, or 20% of their mean size (RPBE by 0.06 eV and PBEsol by 0.06 eV), and by 0.1 at most, and had the right sign in 15 of the 15 of 0.2 eV or more. It missed 34 binding energies by 0.20 eV on average, or 0.05% (RPBE by 0.26 eV and PBEsol by 0.27 eV), and by 0.7 at most. In a change of those from one species or surface to another it missed by 0.29 eV, or 23% of the changes' mean size. That met our own marks. It had no case like this one, with such a species on this sort of substrate, so these values' errors may be larger. On the molecules by which we chose the PAW files, r²SCAN's shifts differed on average from those of all-electron PySCF, whose whole core relaxes, by 0.05 eV for I (1%; 3 molecules; 0.32 eV in the final-state part alone), 0.05 eV for C (1%; 10 molecules; 0.03 eV in the final-state part alone) and 0.34 eV for Ru (5%; 3 molecules; 0.07 eV in the final-state part alone). In tests on Al, Cu or Ru, a line moved by 0.02 eV on average and 0.07 at most with the holes twice as far apart, at the same coverage (6 holes, in PBEsol); by 0.01 eV on average and 0.02 at most with a finer k-mesh (6 holes, in PBEsol); by 0.04 eV on average and 0.14 at most with a cutoff of 600 eV and exact projectors (6 holes, in r²SCAN). At the top of a tall species the holes' distance moved one by 0.11 eV. No thicker slab of a metal was tested. No shift of a surface species from a free molecule was checked against measurements, and such a one also has the error of the face's vacuum level. The lines are for this coverage, and include the field of the species in the other cells. In three PBEsol tests outside metals, a quarter of the coverage moved a line by 0.14 to 0.37 eV, or 14 to 27% of the species' change to the vacuum level. A line also depends on its structure: bonds 0.02 Å shorter moved one molecule's Hf 4f by 0.22 eV.", "substrate": {"about": "Its own lines are of a hole in a supercell of 96 atoms of the bulk crystal, at the slab's calculated lattice. The scales' crystals have lattices of their own, so even a pure metal's line can differ a little from the one that sets its scale.", "binding_energy_eV": {"Ru 3d5/2": {"r²SCAN": 279.99, "RPBE": 280.0, "PBEsol": 279.99}}, "clean_face's_work_function_eV": {"r²SCAN": 5.05, "RPBE": 4.87, "PBEsol": 5.17}, "work_function_with_the_species_in_r²SCAN_eV": 3.99}, "lines": [{"line": "I 3d5/2", "atom": "I1", "which_is": "I in EtI, bonded to C, and to 3 Ru of the surface", "atoms_like_it_with_itself": 1, "bond_lengths_ang": {"C": [2.26], "surface Ru": [2.68, 2.7, 3.24]}, "height_over_the_clean_face's_outermost_heavy_atom_ang": 2.3, "binding_energy_eV": {"r²SCAN": 620.66, "RPBE": 620.64, "PBEsol": 620.62}, "shifts": [{"from": "free EtI's I bonded to C", "eV": {"r²SCAN": -0.62, "RPBE": -0.83, "PBEsol": -0.6}, "initial-state_part_in_r²SCAN_eV": 2.71, "final-state_part_in_r²SCAN_eV": -3.33}], "in_r²SCAN": {"bader_charge_without_and_with_the_hole_e": [0.1, 0.21], "species'_gain_of_bader_electrons_with_the_hole": 0.86, "correction_for_the_hole's_images_already_included_eV": 0.0}}, {"line": "C 1s", "atom": "C2", "which_is": "C in EtI, bonded to 2 H, C and I", "atoms_like_it_with_itself": 1, "bond_lengths_ang": {"H": [1.09, 1.09], "C": [1.5], "I": [2.26]}, "height_over_the_clean_face's_outermost_heavy_atom_ang": 3.4, "binding_energy_eV": {"r²SCAN": 283.91, "RPBE": 283.9, "PBEsol": 283.97}, "shifts": [{"from": "free EtI's C bonded to 2 H, C and I", "eV": {"r²SCAN": -2.68, "RPBE": -2.74, "PBEsol": -2.52}, "initial-state_part_in_r²SCAN_eV": 0.92, "final-state_part_in_r²SCAN_eV": -3.6}], "in_r²SCAN": {"bader_charge_without_and_with_the_hole_e": [-0.16, -1.11], "species'_gain_of_bader_electrons_with_the_hole": 0.9, "correction_for_the_hole's_images_already_included_eV": -0.01}}, {"line": "C 1s", "atom": "C3", "which_is": "C in EtI, bonded to 3 H and C", "atoms_like_it_with_itself": 1, "bond_lengths_ang": {"H": [1.09, 1.1, 1.1], "C": [1.5]}, "height_over_the_clean_face's_outermost_heavy_atom_ang": 3.7, "binding_energy_eV": {"r²SCAN": 284.83, "RPBE": 284.82, "PBEsol": 284.72}, "shifts": [{"from": "free EtI's C bonded to 3 H and C", "eV": {"r²SCAN": -1.22, "RPBE": -1.35, "PBEsol": -1.2}, "initial-state_part_in_r²SCAN_eV": 1.01, "final-state_part_in_r²SCAN_eV": -2.23}], "in_r²SCAN": {"bader_charge_without_and_with_the_hole_e": [-0.04, -1.13], "species'_gain_of_bader_electrons_with_the_hole": 0.56, "correction_for_the_hole's_images_already_included_eV": -0.09}}, {"line": "Ru 3d5/2", "atom": "Ru4", "which_is": "surface Ru bonded to 9 Ru, and to I of the species", "atoms_like_it_with_itself": 3, "bond_lengths_ang": {"Ru": "2.59 to 2.76", "species I": [2.68]}, "height_over_the_clean_face's_outermost_heavy_atom_ang": 0.0, "binding_energy_eV": {"r²SCAN": 279.68, "RPBE": 279.7, "PBEsol": 279.72}, "shifts": [{"from": "the substrate's own line", "eV": {"r²SCAN": -0.31, "RPBE": -0.3, "PBEsol": -0.28}, "initial-state_part_in_r²SCAN_eV": -0.28, "final-state_part_in_r²SCAN_eV": -0.03}], "in_r²SCAN": {"bader_charge_without_and_with_the_hole_e": [-0.04, -0.31], "range_of_the_like_atoms'_initial-state_shifts_from_this_one_eV": [-0.08, 0.0], "correction_for_the_hole's_images_already_included_eV": 0.0}}], "agreement_of_the_functionals": {"shifts_whose_sign_they_agree_on": 4, "shifts_whose_sign_they_disagree_on": 0, "their_mean_span": "0.16 eV, or 13% of the shifts' mean size"}, "clean_face's_top_atoms'_binding_energies_in_r²SCAN_eV": ["Ru bonded to 9 Ru, 0.0 Å deep: 279.65", "Ru bonded to 12 Ru, 2.0 Å deep: 280.16"], "structure": {"about": "In Å, with z along the outward normal. The atoms with lines are numbered, and the rest of the species and the slab's nearest atoms follow.", "cell_ang": [[10.788, 0.0, 0.0], [-5.394, 9.343, 0.0], [0.0, 0.0, 21.0]], "atoms": ["I1 0.00 0.00 0.00", "C2 0.19 -2.00 1.04", "C3 1.63 -2.30 1.32", "Ru4 1.34 -0.15 -2.31", "H 1.71 -3.30 1.76", "H 2.08 -1.58 2.02", "H 2.23 -2.30 0.40", "H -0.44 -1.87 1.92", "H -0.28 -2.67 0.32", "Ru 2.68 0.62 -4.40", "Ru -0.02 0.62 -4.40", "Ru 1.33 -1.72 -4.40", "Ru -1.39 -0.15 -2.31", "Ru -0.03 -2.54 -2.36", "Ru 4.04 -0.16 -2.35", "Ru 2.68 2.19 -2.35", "Ru 2.68 -2.50 -2.35", "Ru -0.03 2.23 -2.34"]}, "run_times": ["the ground state of a slab in VASP, in PBEsol and then RPBE and then r²SCAN (72 atoms): 1,532 s on 16 vCPUs (AMD EPYC).", "a core hole of a slab in VASP, in PBEsol and then RPBE and then r²SCAN, 4 runs (72 atoms): 1,568 to 2,879 s each on 16 vCPUs (AMD EPYC, Intel Xeon)."]}